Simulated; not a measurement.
{"formula": "AuScTe2", "space_group": "P2_1/c", "property": "effective masses", "method": {"name": "r²SCAN+rVV10 without spin–orbit coupling or phonons, as the bare bands' conductivity masses, averaged over each edge's carriers at 300 K", "program": "The DFT code and BoltzTraP2 26.3.1", "known_error": "In our tests against HSE06 with spin–orbit coupling, r²SCAN's mean masses were 8% off for the electrons of 12 semiconductors and 13% off for the holes of nine, which were mostly too light."}, "notes": ["The layers lie in the bc plane.", "A carrier's mass is the harmonic mean over directions.", "The distance to the next band is the least at one k-point, among the states within 0.1 eV of the edge.", "Spin–orbit coupling on its heavy atoms can change the masses markedly.", "The remaining notes are on the crystal's structure and ground state.", "Without spin–orbit coupling, a narrow gap in r²SCAN+rVV10 of a compound of Sb, Te, Hg or Tl can be too wide as well as too narrow.", "With spin–orbit coupling a gap in r²SCAN+rVV10 is usually too narrow, so it needn't be nearer the real one than the gap without."], "structure": {"cell": {"a": 8.34, "b": 7.052, "c": 8.761, "beta": 118.1}, "sites": [["Au", "4e", 0.1172, 0.156, 0.0641], ["Sc", "4e", 0.0421, 0.5413, 0.8158], ["Te", "4e", 0.2247, 0.7181, 0.1637], ["Te", "4e", 0.3203, 0.2475, 0.4012]], "relaxed_in": "r²SCAN+rVV10", "starting_structure": "a calculated one from the Alexandria database"}, "values": {"electron_mass_mₑ": 1.0, "electron_masses_by_direction_mₑ": {"along c": 0.58, "along b": 0.91, "normal to the bc plane": 20}, "electron_mass_within_layers_mₑ": 0.71, "electron_density_of_states_mass_mₑ": 1.8, "effective_density_of_conduction_states_at_300_K_per_cm3": 5.9e+19, "conduction_bottom_at": "Γ", "distance_to_the_next_conduction_band_eV": 0.16, "hole_mass_mₑ": 0.63, "hole_masses_by_direction_mₑ": {"along b": 0.32, "at 14° from the normal to the ab plane": 0.92, "at 14° from a": 2.0}, "hole_mass_within_layers_mₑ": 0.5, "hole_density_of_states_mass_mₑ": 0.84, "effective_density_of_valence_states_at_300_K_per_cm3": 1.9e+19, "valence_top_at": "Γ", "distance_to_the_next_valence_band_eV": 0.06}, "ground_state": {"method": "r²SCAN+rVV10", "program": "dft", "energy_above_hull_meV_per_atom": 82, "magnetic_order": "none"}, "run_times": {"this_property": ["r²SCAN+rVV10 single point with band energies, 6 runs (16 atoms, 60 k-points): from 19 s (bands at 40 k-points) to 65 s (bands at 320 k-points) on 16 vCPUs (AMD EPYC), summing to 3.8 min.", "BoltzTraP2, band interpolation and Boltzmann transport (16 atoms, 7 bands, 790 irreducible k-points): 22 s on 4 vCPUs (AMD EPYC).", "Together these used 63 vCPU-minutes."]}}